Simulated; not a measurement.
{"formula": "CsAu2SbSe4", "space_group": "I222", "property": "band gap", "method": {"name": "HSE06, without phonons or spin–orbit coupling, but for the values that name the coupling", "program": "dft", "known_error": "In our tests on 150 semiconductors to which it gave 1 to 4 eV, HSE06 missed the measured gap by 0.3 eV on average, and was up to about 1 eV too narrow in ionic ones."}, "notes": ["The change that spin–orbit coupling makes to the gap is from HSE06 made self-consistent with it.", "Coordinates of k are in the reciprocal axes of the conventional cell."], "values": {"band_gap_eV": 1.6, "gap_type": "direct", "valence_top_at": "zone-boundary point k = (0, 0, 1)", "conduction_bottom_at": "zone-boundary point k = (0, 0, 1)", "least_direct_gap_eV": 1.6, "band_gap_with_spin_orbit_eV": 1.57, "least_direct_gap_with_spin_orbit_eV": 1.57}, "structure": {"cell": {"a": 6.604, "b": 8.554, "c": 9.182}, "sites": [["Cs", "2a", 0, 0, 0], ["Au", "4j", 0, 0.5, 0.1666], ["Sb", "2c", 0, 0, 0.5], ["Se", "8k", 0.2103, 0.1746, 0.3383]], "relaxed_in": "r²SCAN+rVV10", "starting_structure": "a calculated one from the Alexandria database"}, "ground_state": {"method": "r²SCAN+rVV10", "program": "dft", "energy_above_hull_meV_per_atom": 60, "band_gap_eV": 1.07, "band_gap_with_spin_orbit_eV": 1.03, "magnetic_order": "none"}, "run_times": {"this_property": ["HSE06 single point with band energies (8 atoms, 4×4×4 k-mesh, bands at 1 k-point): 14 s on 16 vCPUs (AMD EPYC).", "HSE06 single point (8 atoms, 16 k-points): 6 s on 16 vCPUs (AMD EPYC).", "HSE06+SOC single point (8 atoms, 16 k-points): 41 s on 16 vCPUs (AMD EPYC).", "Together these used 16 vCPU-minutes."]}}